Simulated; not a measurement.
{"formula": "NiCrO4·H2O", "space_group": "C2/c", "property": "orbital make-up of the electronic states", "method": {"name": "r²SCAN+U (U = 2.4 eV on Ni and 1 eV on Cr), with Löwdin's projections of the states", "program": "our DFT code", "known_error": "In our tests on eleven compounds of Cr to Ni, VASP's U, which acts on other orbitals than our DFT code's, gave the d states 1 to 9 points more of the valence edge, in one made the lowest empty state another band's, and moved the d states' centre up by up to 0.4 eV and the anion's p down by up to 0.6 in the five where those were compared, while another choice of orbitals often changes a share by 10 to 60% of itself."}, "notes": ["Our DFT code projects the states on free atoms' orbitals, made orthogonal by Löwdin's method, and our own script averages over energy, so counts and shares are approximate.", "A shell's centre is the mean energy of the middle 80% of its filled states, over all its element's atoms, and its marks are the means around their 10% and 90% points. Its count includes its share of the bonds, so a formally empty shell has one too.", "What a shell has below the lowest energy that is counted, as in the 2s bands of N, O and F, is left out, so its count can be short.", "Energies are from the valence-band top, and states are counted down to −12 eV. A shell may have gaps between its marks, so its centre is a mean and needn't be a level. Weight in a distant band can pull a mark far out, and the centre too.", "The U lowers the filled states of the shell that it acts on and raises the empty ones, so these figures depend on its size.", "The shares of the highest filled and the lowest empty state are means over any states that are degenerate with them. Those within 0.3 eV can differ, since a flatter band nearby can outweigh that state.", "The rest of the states lies in shells that aren't named, such as most elements' outer s, or in no orbital, as between the atoms. Most metals' empty p shells aren't projected on, so their neighbours' counts and shares take in part of that weight.", "The remaining notes are on the crystal's structure and ground state.", "In our tests on oxides of divalent Mn or Ni, the gap in r²SCAN with a U was mostly too narrow, by up to 1.8 eV.", "r²SCAN+U can choose the wrong magnetic order, or give one to a crystal that really has none."], "structure": {"cell": {"a": 6.882, "b": 8.118, "c": 7.603, "beta": 116.98}, "sites": [["Ni", "4a", 0, 0, 0], ["Cr", "4e", 0, 0.3297, 0.25], ["O", "4e", 0, 0.8765, 0.25], ["O", "8f", 0.1154, 0.2132, 0.1453], ["O", "8f", 0.1898, 0.4435, 0.4163], ["H", "8f", 0.1292, 0.1966, 0.8007]], "relaxed_in": "r²SCAN+U (U = 2.4 eV on Ni and 1 eV on Cr)", "starting_structure": "a calculated one from the Open Quantum Materials Database"}, "values": {"filled_shells": {"Ni 3d": {"electrons_per_atom": 8.1, "centre_eV": -2.53, "lower_mark_eV": -5.2, "upper_mark_eV": -0.7}, "Cr 3d": {"electrons_per_atom": 3.9, "centre_eV": -3.95, "lower_mark_eV": -5.3, "upper_mark_eV": -2.3}, "O 2p": {"electrons_per_atom": 4.8, "centre_eV": -3.0, "lower_mark_eV": -6.1, "upper_mark_eV": -0.6}, "H 1s": {"electrons_per_atom": 0.3, "centre_eV": -7.63, "lower_mark_eV": -8.2, "upper_mark_eV": -4.4}}, "shares_within_0.3_eV_of_the_valence_band_top_percent": {"O 2p": 72, "Ni 3d": 24, "Cr 3d": 2, "the rest": 2}, "shares_within_0.3_eV_of_the_conduction_band_bottom_percent": {"Cr 3d": 54, "O 2p": 29, "Ni 3d": 8, "H 1s": 2, "the rest": 7}, "shares_of_the_highest_filled_state_percent": {"O 2p": 74, "Ni 3d": 21, "Cr 3d": 2, "the rest": 3}, "shares_of_the_lowest_empty_state_percent": {"Cr 3d": 57, "O 2p": 26, "Ni 3d": 3, "H 1s": 2, "the rest": 12}}, "ground_state": {"method": "r²SCAN+U", "program": "our DFT code", "energy_above_hull_meV_per_atom": 0, "magnetic_order": "antiferromagnetic"}, "run_times": {"this_property": ["Our DFT code, r²SCAN+U single point with density of states (18 atoms, 100 k-points, 1,152-point k-mesh for the density of states, spin-polarised): 2.7 min on 16 vCPUs (Intel Xeon)."]}}